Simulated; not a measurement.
{"formula": "C6H3KN2O4", "space_group": "Cc", "property": "second-order optical susceptibility", "method": {"name": "r²SCAN perturbation theory to third order, for the electrons at low frequency with the ions held, on the structure from r²SCAN+rVV10", "program": "The DFT code, with our own scripts for the figures over directions", "known_error": "In our tests on 17 crystals with gaps over 1.5 eV in r²SCAN, a main entry was typically 15% from the one measured with infrared light and at worst 3 times it, in NaNO₂, and small entries were far rougher."}, "notes": ["The response has local fields but no excitons, and keeps r²SCAN's own gap, which is about 2.7 eV on its k-mesh, though a mesh can miss the band edges.", "d is half of χ⁽²⁾, in Voigt's notation with x along a, y along b and z normal to both. Symmetry, and Kleinman's at low frequency, gives the entries that aren't listed, and all change sign in the inverted crystal.", "A powder's d is Kurtz and Perry's root mean square over orientations, which ignores phase matching. The largest d is a size, without its sign.", "Miller's ratio is the powder's d over the cube of the mean linear susceptibility.", "The groups that contain hydrogen are held in one orientation here. In a real crystal such groups often turn or are disordered, which can average their share of the effect away.", "The remaining notes are on the crystal's structure and ground state.", "The gap in r²SCAN+rVV10 is typically 20 to 30% too narrow, by our tests."], "structure": {"cell": {"a": 4.207, "b": 12.348, "c": 13.736, "beta": 91.99}, "sites": [["K", "4a", 0, -0.0004, 0], ["C", "4a", -0.0008, 0.4406, 0.7489], ["C", "4a", 0.0984, 0.2716, 0.1069], ["C", "4a", 0.1803, 0.2838, 0.8161], ["C", "4a", 0.3156, 0.216, 0.1814], ["C", "4a", 0.3964, 0.2276, 0.8904], ["C", "4a", 0.4977, 0.2753, 0.2488], ["O", "4a", 0.0656, 0.2064, 0.4429], ["O", "4a", 0.0902, 0.3714, 0.1021], ["O", "4a", 0.4045, 0.128, 0.8956], ["O", "4a", 0.4308, 0.2942, 0.5544], ["N", "4a", 0.1784, 0.3919, 0.8177], ["N", "4a", 0.3193, 0.1078, 0.1801], ["H", "4a", -0.0001, 0.4718, 0.2488], ["H", "4a", 0.244, 0.2497, 0.4975], ["H", "4a", 0.4973, 0.363, 0.2487]], "relaxed_in": "r²SCAN+rVV10", "starting_structure": "a measured one from the Crystallography Open Database"}, "values": {"powder_d_pm_per_V": 0.04, "largest_d_with_pump_and_harmonic_polarised_alike_pm_per_V": 0.06, "light_polarised_for_that_d": "along c", "d_pm_per_V": {"d33": 0.06, "d11": 0.06, "d32": -0.04, "d31": -0.01, "d12": -0.01, "d13": 0.0}, "refractive_indices_for_light_polarised": {"at θ = 49° from z and φ = 180° from x": 1.422, "along b": 1.67, "at θ = 41° from z and φ = 0° from x": 1.773}, "miller_ratio_pm_per_V": 0.009}, "ground_state": {"method": "r²SCAN+rVV10", "program": "dft", "energy_above_hull_meV_per_atom": 185, "magnetic_order": "none"}, "run_times": {"this_property": ["r²SCAN DFPT Raman tensors and χ⁽²⁾ with their ground state (32 atoms, 24 k-points, further k-points of its own for the field's response): 85 s on 16 vCPUs (Intel Xeon)."]}}